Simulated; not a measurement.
{"formula": "BaGa4", "space_group": "I4/mmm", "property": "electric field gradients and quadrupole couplings", "method": {"name": "r²SCAN", "program": "dft", "known_error": "In our tests on 74 crystals, 83 quadrupole couplings of various elements lay typically 10% from the measured ones, and within 25% four times in five, though small ones can be far off."}, "notes": ["The gradients are for atoms at rest. Vzz is the tensor's principal value of largest size. A coupling is the size of eQVzz/h, for the isotope's tabulated quadrupole moment Q (Stone, IAEA, INDC(NDS)-0833, 2021). A site's number counts its element's sites in the structure's order."], "caution": "Some of these results are doubtful; see the notes after them.", "structure": {"cell": {"a": 4.574, "c": 10.683}, "sites": [["Ba", "2a", 0, 0, 0], ["Ga", "4d", 0, 0.5, 0.25], ["Ga", "4e", 0, 0, 0.3781]], "relaxed_in": "r²SCAN", "starting_structure": "a measured one from the Crystallography Open Database"}, "values": {"sites": {"Ba": {"Vzz_1e21_V_per_m2": 4.02, "asymmetry": 0.0, "isotope": "137Ba", "quadrupole_coupling_size_MHz": 23.0, "highest_NQR_line_MHz": 11.5}, "Ga1": {"Vzz_1e21_V_per_m2": -6.07, "asymmetry": 0.0, "Vzz_axis": "along c", "isotope": "69Ga", "quadrupole_coupling_size_MHz": 25.1, "highest_NQR_line_MHz": 12.5}, "Ga2": {"Vzz_1e21_V_per_m2": -0.54, "asymmetry": 0.0, "Vzz_axis": "along c (towards a neighbouring Ga)", "isotope": "69Ga", "quadrupole_coupling_size_MHz": 2.22, "highest_NQR_line_MHz": 1.11}}}, "ground_state": {"method": "r²SCAN", "program": "dft", "energy_above_hull_meV_per_atom": 0, "magnetic_order": "none"}, "notes_on_the_results": {"notes": ["By Löwdin's projections, Ga1's p orbital along the axis of Vzz holds 0.74 electrons, and the two across it 0.60 each on average; Ga2's p orbital along the axis of Vzz holds 0.72 electrons, and the two across it 0.72 each on average. These counts move charge from anions to cations, so they compare only between sites with like neighbours, and to about 0.03 electron. So small an imbalance says little about the gradient.", "At Ba, a coarser mesh of k-points may change the gradient by up to a quarter, or by 0.04 × 10²¹ V/m² where it is small."]}, "run_times": {"this_property": ["r²SCAN single point with electric field gradients (5 atoms, 3,888 k-points): 5 s on 16 vCPUs (AMD EPYC).", "r²SCAN single point with electric field gradients (5 atoms, 1,600 k-points): 16 s on 4 vCPUs (Intel Xeon).", "r²SCAN single point (5 atoms, 864 k-points): 8 s on 4 vCPUs (AMD EPYC).", "Together these used 2.9 vCPU-minutes."]}}